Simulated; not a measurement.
{"formula": "Sc5NiAu4", "space_group": "P4/mmm", "property": "electric field gradients and quadrupole couplings", "method": {"name": "r²SCAN", "program": "our DFT code", "known_error": "These runs use's own PAW data, which differ from the ground state's."}, "notes": ["The gradients are for atoms at rest. Vzz is the tensor's principal value of largest size. A coupling is the size of eQVzz/h, for the isotope's tabulated quadrupole moment Q (Stone, IAEA, INDC(NDS)-0833, 2021). A site's number counts its element's sites in the structure's order.", "Spin–orbit coupling is left out, which can move the gradients at and beside Au. In our tests it moved some heavy elements' by next to nothing, and Bi's in Bi₂Se₃ by over half."], "caution": "Some of these results are doubtful; see the notes after them.", "structure": {"cell": {"a": 3.327, "c": 16.838}, "sites": [["Sc", "1a", 0, 0, 0], ["Sc", "2g", 0, 0, 0.2055], ["Sc", "2g", 0, 0, 0.4108], ["Ni", "1d", 0.5, 0.5, 0.5], ["Au", "2h", 0.5, 0.5, 0.102], ["Au", "2h", 0.5, 0.5, 0.3087]], "relaxed_in": "r²SCAN", "starting_structure": "a calculated one from the Alexandria database"}, "values": {"sites": {"Sc1": {"Vzz_1e21_V_per_m2": 0.24, "asymmetry": 0.0, "isotope": "45Sc", "quadrupole_coupling_size_MHz": 1.27, "highest_NQR_line_MHz": 0.272}, "Sc2": {"Vzz_1e21_V_per_m2": -0.16, "asymmetry": 0.0, "isotope": "45Sc", "quadrupole_coupling_size_MHz": 0.827, "highest_NQR_line_MHz": 0.177}, "Sc3": {"Vzz_1e21_V_per_m2": 0.53, "asymmetry": 0.0, "isotope": "45Sc", "quadrupole_coupling_size_MHz": 2.84, "highest_NQR_line_MHz": 0.608}, "Ni": {"Vzz_1e21_V_per_m2": 0.45, "asymmetry": 0.0, "isotope": "61Ni", "quadrupole_coupling_size_MHz": 1.76, "highest_NQR_line_MHz": 0.881}, "Au1": {"Vzz_1e21_V_per_m2": -1.2, "asymmetry": 0.0, "Vzz_axis": "along c", "isotope": "197Au", "quadrupole_coupling_size_MHz": 15.8, "highest_NQR_line_MHz": 7.91}, "Au2": {"Vzz_1e21_V_per_m2": -3.95, "asymmetry": 0.0, "Vzz_axis": "along c (towards a neighbouring Ni)", "isotope": "197Au", "quadrupole_coupling_size_MHz": 52.3, "highest_NQR_line_MHz": 26.1}}}, "ground_state": {"method": "r²SCAN", "program": "our DFT code", "energy_above_hull_meV_per_atom": 15, "magnetic_order": "none"}, "notes_on_the_results": {"notes": ["By Löwdin's projections in our DFT code, Au1's d orbitals hold 9.60 electrons, and dxy + dx²−y² − (dxz + dyz)/2 − dz² is +0.01, with z along the axis of Vzz; Au2's d orbitals hold 9.60 electrons, and dxy + dx²−y² − (dxz + dyz)/2 − dz² is +0.01, with z along the axis of Vzz. These counts move charge from anions to cations, so they compare only between sites with like neighbours, and to about 0.03 electron. A positive imbalance makes Vzz more positive, but uneven p orbitals, which aren't counted, often outweigh it.", "The gradient at Au1 and Au2 is less sure than the known error says. Those of linear gold(I) were 11 to 38% too small, and those of square-planar gold(III) up to 1.9 mm/s off, most of all where the measured one is near zero.", "The gradient at Ni is less sure than the known error says. In our repeats of gradients over 0.3 × 10²¹ V/m² that passed our other checks, our DFT code's and VASP's sizes differed by over a quarter at 17 of 48 sites of Ni, against 4% of the sites of most other elements.", "At Sc1, Sc2, Sc3 and Ni, a coarser mesh of k-points may change the gradient by up to a quarter, or by 0.04 × 10²¹ V/m² where it is small."]}, "run_times": {"this_property": ["Our DFT code, r²SCAN single point with electric field gradients (10 atoms, 2,166 k-points): 80 s on 4 vCPUs (Intel Xeon).", "Our DFT code, r²SCAN single point with electric field gradients on a coarser k-mesh as a check (10 atoms, 1,024 k-points): 37 s on 4 vCPUs (Intel Xeon).", "Our DFT code, r²SCAN single point (10 atoms, 484 k-points): 40 s on 4 vCPUs (AMD EPYC).", "Together these used 10 vCPU-minutes."]}}